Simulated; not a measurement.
{"material": "AlN with In on 25% of the cation sites, with the dopants filling adjacent basal planes in turn, stress-free", "series": ["AlN with 12 In on cation sites, in a cell of 48 formula units, stress-free: the dopants' arrangement changes", "AlN with 12 X on cation sites, in a cell of 48 formula units, with the dopants filling adjacent basal planes in turn, stress-free: the element X changes", "AlN with n In on cation sites, in a cell of 48 formula units, with the dopants filling adjacent basal planes in turn, stress-free: the number n changes"], "method": "Plane-wave PAW DFT in our DFT code, with static nuclei, in a neutral periodic cell of 48 formula units, Al36In12N48. Structures were searched with the learned potential PET-MAD, which also proposed the steps, and relaxed on r²SCAN+rVV10's forces at the k-point (¼, ¼, ¼). Values in r²SCAN, PBEsol and LDA are each relaxed again in that functional, on its own lattice, and HSE06's are single points on the r²SCAN+rVV10 structures. Energies, gaps and charges are taken on four k-points that include Γ, after a search for lower electronic states, which also tries spin in the main method, and in the others if the gap is narrow. A gap is between the last filled and the first empty level there, a defect's included. The smooth cutoff is centred at 570 eV, or 510 eV in HSE06. The cell's size and c/a are free, and it keeps its hexagonal or cubic shape. Coordinations are Hoppe's effective ones, with their weighted bond lengths. The layered structure is the wurtzite's own cell, relaxed with each column's mean buckling held at zero, so it needn't be a minimum. Rock salt and zinc blende have a quasi-random arrangement of their own. Two cells' levels are lined up by the mean electrostatic potential at their N atoms. There is no vibrational, surface or interface energy.", "known_errors": ["The checks against measurements give mean differences, for r²SCAN+rVV10 unless another method is named. Our marks were set beforehand. A value's is in brackets, and changes between compositions or stresses have to be within 50% of their size, with 80% going the right way.", "The lattice constant a, against AlScN and GaScN films: 0.8% off on 13 values (mark 1%); the changes are 31% off; 9 of 9 go the right way. This met our marks.", "The ratio c/a, against AlScN, AlBN, GaScN and ZnMgO films: 0.9% off on 20 values (mark 1.5%); the changes are 33% off; 12 of 12 go the right way. This met our marks.", "The HSE06 gap, against AlScN, AlBN, AlYN and ZnMgO films: 12% off on 13 values (mark 10%); the changes are 39% off; 7 of 8 go the right way. This missed our marks.", "The dopant's share past which rock salt is lower than wurtzite, against where it first appears in films: 33% off on 4 values (mark 25%). This missed our marks. It's 49% against 35 to 40% in AlScN, 37% against 58% in ZnMgO, and 19% against 30% in AlCrN.", "Other dopants weren't checked, nor the effects of vacancies or strain.", "VASP's r²SCAN+rVV10 differs by 1% on 7 energies (of 339 meV per formula unit on average).", "In undoped crystals, on 33 energies (of 350 meV per formula unit on average), the differences from the RPA are 3% for r²SCAN+rVV10, 5% for r²SCAN, 9% for PBEsol, 6% for LDA and 4% for HSE06.", "A doped cell's stress-free phases are searched twice, the second time harder. So a lower form may remain.", "Another quasi-random arrangement of the dopants changed 36 energies between phases by 5% on average, and 27 meV per formula unit at most."], "energy_over_the_wurtzite_phase_meV_per_formula_unit": {"layered hexagonal (held flat)": {"r²SCAN+rVV10": 387.1, "r²SCAN": 393.2, "PBEsol": 347.1, "LDA": 354.3, "HSE06": 377.3, "methods_agree_on_the_sign": "yes"}, "rock salt": {"r²SCAN+rVV10": 417.4, "r²SCAN": 463.1, "PBEsol": 354.0, "LDA": 352.1, "HSE06": 434.7, "methods_agree_on_the_sign": "yes"}, "zinc blende": {"r²SCAN+rVV10": -63.7, "r²SCAN": -63.1, "PBEsol": -59.8, "LDA": -62.1, "HSE06": -61.4, "methods_agree_on_the_sign": "yes"}}, "lowest_of_these": {"r²SCAN+rVV10": "zinc blende", "r²SCAN": "zinc blende", "PBEsol": "zinc blende", "LDA": "zinc blende", "HSE06": "zinc blende"}, "changes": {"from": "AlN with In on 25% of the cation sites, stress-free", "the wurtzite phase's own energy, in meV per formula unit": {"r²SCAN+rVV10": 98.2, "r²SCAN": 98.0, "PBEsol": 89.5, "LDA": 91.2, "HSE06": 99.9, "methods_agree_on_the_sign": "yes"}, "the layered hexagonal (held flat) phase's energy over the wurtzite phase's, in meV per formula unit": {"r²SCAN+rVV10": 55.7, "r²SCAN": 52.6, "PBEsol": 46.8, "LDA": 48.2, "HSE06": 43.9, "methods_agree_on_the_sign": "yes"}, "the rock salt phase's energy over the wurtzite phase's, in meV per formula unit": {"r²SCAN+rVV10": -98.2, "r²SCAN": -98.1, "PBEsol": -89.5, "LDA": -91.1, "HSE06": -99.9, "methods_agree_on_the_sign": "yes"}, "the zinc blende phase's energy over the wurtzite phase's, in meV per formula unit": {"r²SCAN+rVV10": -98.2, "r²SCAN": -98.1, "PBEsol": -89.5, "LDA": -91.1, "HSE06": -99.9, "methods_agree_on_the_sign": "yes"}, "the wurtzite phase's gap, in eV": {"r²SCAN+rVV10": -1.08, "r²SCAN": -1.07, "PBEsol": -1.0, "LDA": -1.05, "HSE06": -1.08, "methods_agree_on_the_sign": "yes"}, "the wurtzite phase's last filled and first empty levels, in eV": {"HSE06": [0.79, -0.29]}}, "phases": {"wurtzite": {"search": "PET-MAD relaxed 51 starts, of which 51 kept this phase, and r²SCAN+rVV10 refined 2.", "r²SCAN+rVV10": {"a_A": 3.198, "c_A": 5.226, "c_over_a": 1.634, "mean_u": 0.3741, "least_and_most_buckling_of_a_column_A": [0.58, 0.74], "volume_per_cation_site_A3": 23.15, "by_element": {"In": {"coordination": 3.9, "bond_A": 2.087, "bader_charge_e": 1.53}, "Al": {"coordination": 4.0, "bond_A": 1.917, "bader_charge_e": 2.49}, "N": {"coordination": 3.8, "bond_A": 1.947, "bader_charge_e": -2.25}}}, "r²SCAN": {"a_A": 3.204, "c_A": 5.233}, "PBEsol": {"a_A": 3.206, "c_A": 5.23}, "LDA": {"a_A": 3.18, "c_A": 5.189}, "gap_eV": {"r²SCAN+rVV10": 1.84, "r²SCAN": 1.86, "PBEsol": 1.4, "LDA": 1.54, "HSE06": 2.62}}, "layered hexagonal (held flat)": {"r²SCAN+rVV10": {"a_A": 3.438, "c_A": 4.38, "c_over_a": 1.274, "mean_u": 0.5, "least_and_most_buckling_of_a_column_A": [0.0, 0.0], "volume_per_cation_site_A3": 22.42, "by_element": {"In": {"coordination": 3.8, "bond_A": 2.026, "bader_charge_e": 1.69}, "Al": {"coordination": 4.6, "bond_A": 1.998, "bader_charge_e": 2.5}, "N": {"coordination": 4.4, "bond_A": 2.005, "bader_charge_e": -2.3}}}, "r²SCAN": {"a_A": 3.442, "c_A": 4.396}, "PBEsol": {"a_A": 3.444, "c_A": 4.393}, "LDA": {"a_A": 3.417, "c_A": 4.354}, "gap_eV": {"r²SCAN+rVV10": 2.74, "r²SCAN": 2.75, "PBEsol": 2.2, "LDA": 2.41, "HSE06": 3.53}, "last_filled_and_first_empty_levels'_shifts_from_the_wurtzite_phase_eV": {"HSE06": [-0.3, 0.61]}}, "rock salt": {"search": "PET-MAD relaxed 51 starts, of which 51 kept this phase, and r²SCAN+rVV10 refined 2.", "r²SCAN+rVV10": {"a_A": 4.221, "volume_per_cation_site_A3": 18.81, "by_element": {"Al": {"coordination": 5.7, "bond_A": 2.059, "bader_charge_e": 2.53}, "In": {"coordination": 5.9, "bond_A": 2.209, "bader_charge_e": 1.73}, "N": {"coordination": 5.6, "bond_A": 2.087, "bader_charge_e": -2.33}}}, "r²SCAN": {"a_A": 4.228}, "PBEsol": {"a_A": 4.229}, "LDA": {"a_A": 4.194}, "gap_eV": {"r²SCAN+rVV10": 3.71, "r²SCAN": 3.68, "PBEsol": 2.93, "LDA": 2.99, "HSE06": 4.37}, "last_filled_and_first_empty_levels'_shifts_from_the_wurtzite_phase_eV": {"HSE06": [-0.22, 1.53]}}, "zinc blende": {"search": "PET-MAD relaxed 51 starts, of which 51 kept this phase, and r²SCAN+rVV10 refined 2.", "r²SCAN+rVV10": {"a_A": 4.514, "volume_per_cation_site_A3": 23.0, "by_element": {"Al": {"coordination": 4.0, "bond_A": 1.904, "bader_charge_e": 2.49}, "In": {"coordination": 4.0, "bond_A": 2.124, "bader_charge_e": 1.52}, "N": {"coordination": 3.7, "bond_A": 1.933, "bader_charge_e": -2.25}}}, "r²SCAN": {"a_A": 4.522}, "PBEsol": {"a_A": 4.523}, "LDA": {"a_A": 4.486}, "gap_eV": {"r²SCAN+rVV10": 2.72, "r²SCAN": 2.72, "PBEsol": 2.21, "LDA": 2.4, "HSE06": 3.48}, "last_filled_and_first_empty_levels'_shifts_from_the_wurtzite_phase_eV": {"HSE06": [-0.77, 0.08]}}}, "r²SCAN+rVV10_structure_of_the_wurtzite_phase": {"cell_A": [[9.595, 0.0, 0.0], [0.0, 11.08, 0.0], [0.0, 0.0, 10.451]], "fractional_positions": {"In": "0.0000 0.0000 0.0014; 0.1666 0.2500 0.0014; 0.0000 0.5000 0.0014; 0.1666 0.7500 0.0014; 0.3333 0.0000 0.0014; 0.5000 0.2500 0.0014; 0.3333 0.5000 0.0014; 0.5000 0.7500 0.0014; 0.6666 0.0000 0.0014; 0.8333 0.2500 0.0014; 0.6666 0.5000 0.0014; 0.8333 0.7500 0.0014", "Al": "0.0000 0.1667 0.2643; 0.1667 0.4167 0.2643; 0.0000 0.0000 0.4997; 0.1667 0.2500 0.4997; 0.0000 0.1667 0.7347; 0.1667 0.4167 0.7347; 0.0000 0.6667 0.2643; 0.1667 0.9167 0.2643; 0.0000 0.5000 0.4997; 0.1667 0.7500 0.4997; 0.0000 0.6667 0.7347; 0.1666 0.9167 0.7347; 0.3333 0.1667 0.2643; 0.5000 0.4167 0.2642; 0.3334 0.0000 0.4997; 0.5000 0.2500 0.4997; 0.3333 0.1667 0.7347; 0.5000 0.4167 0.7347; 0.3333 0.6667 0.2643; 0.5000 0.9167 0.2643; 0.3334 0.5000 0.4997; 0.5000 0.7500 0.4997; 0.3333 0.6667 0.7347; 0.5000 0.9167 0.7346; 0.6667 0.1667 0.2643; 0.8333 0.4167 0.2643; 0.6667 0.0000 0.4997; 0.8334 0.2500 0.4997; 0.6667 0.1667 0.7347; 0.8333 0.4167 0.7347; 0.6667 0.6667 0.2643; 0.8333 0.9167 0.2643; 0.6667 0.5000 0.4997; 0.8334 0.7500 0.4997; 0.6667 0.6667 0.7347; 0.8333 0.9167 0.7347", "N": "0.0000 0.0000 0.2105; 0.1667 0.2500 0.2105; 0.0000 0.1667 0.4447; 0.1667 0.4167 0.4447; 0.0000 0.0000 0.6800; 0.1667 0.2500 0.6800; 0.9999 0.1666 0.9130; 0.1666 0.4166 0.9130; 0.0000 0.5000 0.2106; 0.1667 0.7500 0.2106; 0.0000 0.6667 0.4447; 0.1667 0.9167 0.4447; 0.0000 0.5000 0.6800; 0.1667 0.7500 0.6800; 0.9999 0.6666 0.9130; 0.1666 0.9166 0.9130; 0.3334 0.0000 0.2106; 0.5000 0.2500 0.2106; 0.3334 0.1667 0.4447; 0.5000 0.4167 0.4447; 0.3333 0.0000 0.6800; 0.5000 0.2500 0.6800; 0.3333 0.1666 0.9130; 0.4999 0.4166 0.9130; 0.3333 0.5000 0.2106; 0.5000 0.7500 0.2106; 0.3334 0.6667 0.4447; 0.5000 0.9167 0.4447; 0.3333 0.5000 0.6800; 0.5000 0.7500 0.6800; 0.3333 0.6666 0.9130; 0.4999 0.9166 0.9130; 0.6667 0.0000 0.2106; 0.8334 0.2500 0.2106; 0.6667 0.1667 0.4447; 0.8334 0.4167 0.4447; 0.6667 0.0000 0.6800; 0.8333 0.2500 0.6800; 0.6666 0.1666 0.9130; 0.8333 0.4166 0.9130; 0.6667 0.5000 0.2106; 0.8334 0.7500 0.2106; 0.6667 0.6667 0.4447; 0.8334 0.9167 0.4447; 0.6667 0.5000 0.6800; 0.8333 0.7500 0.6800; 0.6666 0.6666 0.9130; 0.8333 0.9166 0.9130"}}, "run_times": ["one phase's search with PET-MAD, and its r²SCAN+rVV10 relaxations in our DFT code, 4 runs (96 atoms): 110 to 158 s each on 8 vCPUs (AMD EPYC).", "one phase's search with PET-MAD, and its r²SCAN+rVV10 relaxations in our DFT code, 2 runs (96 atoms): 173 to 258 s each on 4 vCPUs (AMD EPYC).", "one route's r²SCAN+rVV10 relaxations and elastic bands in our DFT code, with starts and steps from PET-MAD (96 atoms): 805 s on 8 vCPUs (Intel Xeon).", "r²SCAN+rVV10 single points in our DFT code, with a search for lower electronic states and Bader charges (96 atoms): 776 s on 8 vCPUs (Intel Xeon).", "the phases, bands and saddle relaxed again in r²SCAN, in our DFT code, with steps from PET-MAD (96 atoms): 464 s on 8 vCPUs (Intel Xeon).", "r²SCAN single points in our DFT code, with a search for lower electronic states (96 atoms): 139 s on 8 vCPUs (Intel Xeon).", "the phases, bands and saddle relaxed again in PBEsol, in our DFT code, with steps from PET-MAD (96 atoms): 370 s on 8 vCPUs (Intel Xeon).", "PBEsol single points in our DFT code, with a search for lower electronic states (96 atoms): 90 s on 8 vCPUs (AMD EPYC).", "the phases, bands and saddle relaxed again in LDA, in our DFT code, with steps from PET-MAD (96 atoms): 250 s on 8 vCPUs (Intel Xeon).", "LDA single points in our DFT code, with a search for lower electronic states (96 atoms): 60 s on 8 vCPUs (Intel Xeon).", "HSE06 single points in our DFT code, with a search for lower electronic states (96 atoms): 1,123 s on 16 vCPUs (Intel Xeon)."]}